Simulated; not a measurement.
{"formula": "Y3GeC", "space_group": "Pnma", "property": "relaxed structure and formation energy", "method": {"name": "r²SCAN", "program": "dft", "known_error": "On alloys and other crystals with few anions or none in our tests, it missed measured formation enthalpies by 0.05 eV per atom and volumes by 1.5% on average. Its competing phases and elements may have used any of our builds. Put on one zero, their energies agreed within 0.13 meV per atom in nine of ten, but about one magnetic run in fifty ended in another state."}, "notes": ["A learned potential took the relaxation's first steps, and DFT finished it. No distortion of lower symmetry was looked for, except any that an order of spins or orbitals brings, so the crystal may be unstable against one.", "The hull is built from a list of measured and predicted phases of these elements, in the same method. Most of those were relaxed by a learned potential and then loosely by DFT, which in a few left the potential's cell as it was.", "In our tests the cohesive energies of 22 transition metals missed by 0.4 eV per atom on average, and a compound carries its elements' errors in proportion.", "The states at the Fermi level are averaged over about 0.1 eV.", "A label such as Y1 counts that element's sites, in the structure's order.", "The formation energy is relative to hcp Y (ferromagnetic in r²SCAN, unlike the real metal; the moments lower that metal by about 40 meV per Y atom), diamond Ge and graphite."], "caution": "Some of these results are doubtful; see the notes after them.", "structure": {"cell": {"a": 7.134, "b": 9.623, "c": 6.514}, "sites": [["Y", "4c", 0.0303, 0.25, 0.0945], ["Y", "8d", 0.1931, 0.0456, 0.6886], ["Ge", "4c", 0.4203, 0.25, 0.9635], ["C", "4a", 0, 0, 0]], "relaxed_in": "r²SCAN", "before_relaxation": {"source": "a guess, made by putting other elements into another crystal's structure, and relaxing or resizing it with learned potentials", "space_group": "Pnma", "cell": {"a": 6.907, "b": 9.667, "c": 6.687}, "sites": [["Y", "4c", 0.0143, 0.25, 0.0705], ["Y", "8d", 0.2052, 0.0343, 0.7024], ["Ge", "4c", 0.4513, 0.25, 0.9829], ["C", "4a", 0, 0, 0]]}}, "values": {"formation_energy_eV_per_atom": -0.699, "energy_above_hull_meV_per_atom": 14, "cohesive_energy_eV_per_atom": 5.47, "band_gap_eV": 0.0, "states_at_fermi_level_per_eV_per_atom": 0.45, "unenhanced_sommerfeld_coefficient_mJ_per_K2_per_mol_of_atoms": 1.07, "density_g_per_cm3": 5.22, "volume_Å3_per_atom": 22.36, "magnetic_order": "ferromagnetic", "kind_of_order_is_decided_in_this_method": true, "net_moment_μB_per_formula_unit": 0.95, "dimensions_of_bonding": 3, "is_polar": false, "nearest_neighbours_Å": {"Y–C": 2.49, "Y–Ge": 2.91}, "neighbours": {"Y1": "2 C at 2.49 Å (150° apart), 2 Ge at 2.91 and 2.98 Å and 8 Y at 3.49 to 3.61 Å", "Y2": "2 C at 2.49 and 2.55 Å (147° apart), 3 Ge (1 at 2.94, 1 at 3.11 and 1 at 3.30 Å) and 8 Y at 3.47 to 3.66 Å", "Ge": "8 Y at 2.91 to 3.30 Å [1 more Y at 3.72 Å]", "C": "6 Y (4 at 2.49 and 2 at 2.55 Å) [CY₆ octahedron]"}, "lowest_mixture_of_other_formulas": [{"formula": "Y15Ge9C", "space_group": "P6_3mc", "share_of_atoms": 0.556, "formation_energy_eV_per_atom": -0.936, "structure_is_by_analogy": true}, {"formula": "Y2C", "space_group": "R-3m", "share_of_atoms": 0.32, "formation_energy_eV_per_atom": -0.418, "structure_is_from": "the Materials Project"}, {"formula": "Y3C4", "space_group": "P4/mnc", "share_of_atoms": 0.124, "formation_energy_eV_per_atom": -0.475, "structure_is_from": "the Materials Project"}], "energy_above_that_mixture_meV_per_atom": 14}, "notes_on_the_results": {"notes": ["Learned potentials relaxed some other structures of this formula and put them higher, and DFT didn't calculate them, so one may still be lower.", "DFT often gives a metal weak moments that the real one lacks, so this one's may not be real."]}, "run_times": {"relaxation_and_ground_state": ["The learned potential PET-MAD, first guess at the structure, which DFT may not use (20 atoms): 11 s on 4 vCPUs (Intel Xeon).", "r²SCAN single point, 2 runs (20 atoms): 16 s (72 k-points, light settings) and 39 s (24 k-points, spin-polarised) on 4 vCPUs (AMD EPYC).", "r²SCAN single point, 10 runs (20 atoms): from 8 s to 61 s (both of those: 72 k-points, spin-polarised, light settings) on 16 vCPUs (AMD EPYC), summing to 5.1 min.", "r²SCAN relaxation, 2 runs (20 atoms, 96 k-points): 23 s (7 steps) and 66 s (spin-polarised, 8 steps) on 16 vCPUs (AMD EPYC).", "r²SCAN single point with band energies, 3 runs (20 atoms, 200 k-points, spin-polarised): from 38 s (bands at 14 k-points) to 56 s (bands at 116 k-points) on 16 vCPUs (AMD EPYC), summing to 2.3 min.", "Together these used 2.4 vCPU-hours."]}}